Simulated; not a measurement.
{"formula": "ZnGeN2", "space_group": "P2_1/c", "property": "surface energy and band edges", "of": {"face": "(1 0 0)", "termination": "Zn, with N at 0.16 Å beneath it as cut"}, "method": {"name": "r²SCAN on a slab, with HSE06 for the band edges that are marked so", "program": "dft", "known_error": "In our tests on ten faces, ionisation energies were on average 0.4 eV off in HSE06 and 0.8 in r²SCAN, and up to 1.1 and 1.7 too low (MgO), and seven faces' affinities 0.3 and 0.4 eV off on average, and up to 0.9 and 1.2; the surface energy is untested."}, "notes": ["The cut breaks 11.5 Zn–N (2.08 Å) bonds per nm², for the two new faces together.", "The slab is bare and stoichiometric. A learned potential (PET-OMat) chose its cut and starting positions, from which r²SCAN relaxed it, with its middle held. A reconstruction may have been missed.", "The remaining notes are on the crystal's structure and ground state.", "The gap in r²SCAN is typically 20 to 30% too narrow, by our tests."], "values": {"surface_energy_J_per_m2": 0.75, "ionisation_energy_eV": 5.58, "electron_affinity_eV": 3.51, "ionisation_energy_hse06_eV": 6.09, "electron_affinity_hse06_eV": 3.05, "gap_at_face_eV": 2.06, "tensile_surface_stress_averaged_over_directions_N_per_m": -0.4, "outer_atoms_move_out_from_slab_middle_A": {"Zn": -0.31}}, "structure": {"cell": {"a": 5.477, "b": 6.381, "c": 5.47, "beta": 91.22}, "sites": [["Zn", "4e", 0.1751, 0.1325, 0.4063], ["Ge", "4e", 0.3327, 0.6373, 0.4156], ["N", "4e", 0.2038, 0.6468, 0.101], ["N", "4e", 0.3206, 0.1218, 0.0766]], "relaxed_in": "r²SCAN", "starting_structure": "a calculated one from the Alexandria database", "slab": {"atoms": 48, "thickness_A": 16.4, "surface_cell": {"a": 5.47, "b": 6.38, "gamma": 90.0}}}, "ground_state": {"method": "r²SCAN", "program": "dft", "energy_above_hull_meV_per_atom": 81, "magnetic_order": "none"}, "notes_on_the_results": {"notes": ["The remaining notes are on the crystal's structure and ground state.", "The crystal lies 81 meV per atom above another structure of this formula, a measured one (COD 1528213) in space group Pna2_1."]}, "run_times": {"this_property": ["The learned potential PET-OMat, first guess at the structure, which DFT may not use (16 atoms): 9 s on 4 vCPUs (AMD EPYC).", "The learned potential PET-OMat, screening and relaxations of candidate slabs, 3 runs (at most 128 atoms): from 36 s (1 face) to 6.4 min (15 faces) on 16 vCPUs (AMD EPYC), summing to 8.1 min.", "r²SCAN relaxation in a fixed cell, 6 runs (cell with vacuum): from 9 s (32 atoms, 9 k-points, 4 steps) to 67 s (80 atoms, 6 k-points, 6 steps) on 16 vCPUs, summing to 2.5 min.", "r²SCAN single point, 6 runs: from 17 s (16 atoms, 80 k-points) to 57 s (32 atoms, 16 k-points, cell with vacuum) on 4 vCPUs (Intel Xeon), summing to 2.9 min.", "r²SCAN single point, 6 runs (cell with vacuum): from 8 s (32 atoms, 16 k-points) to 40 s (112 atoms, 8 k-points) on 16 vCPUs (AMD EPYC), summing to 2.1 min.", "r²SCAN single point with band energies, 3 runs (cell with vacuum): from 19 s (48 atoms, 16 k-points, bands at 22 k-points) to 92 s (112 atoms, 8 k-points, bands at 22 k-points) on 16 vCPUs (AMD EPYC), summing to 2.3 min.", "r²SCAN single point with band energies, 2 runs (16 atoms, bands at 1 k-point): 10 s (40 k-points) and 11 s (54 k-points) on 4 vCPUs (Intel Xeon).", "HSE06 single point with band energies (16 atoms, 54 k-points, bands at 1 k-point): 28 s on 16 vCPUs (Intel Xeon).", "HSE06 single point, 3 runs (cell with vacuum): from 24 s (32 atoms, 6 k-points) to 1.9 min (80 atoms, 3 k-points) on 16 vCPUs, summing to 3.0 min.", "Together these used 5.2 vCPU-hours.", "These runs were for 3 cuts of its faces together."]}}